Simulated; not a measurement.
{"formula": "Y2AuSi3", "space_group": "Fmmm", "property": "electric field gradients and quadrupole couplings", "method": {"name": "r²SCAN", "program": "dft", "known_error": "These runs use's own PAW data, which differ from the ground state's."}, "notes": ["The gradients are for atoms at rest. Vzz is the tensor's principal value of largest size. A coupling is the size of eQVzz/h, for the isotope's tabulated quadrupole moment Q (Stone, IAEA, INDC(NDS)-0833, 2021). A site's number counts its element's sites in the structure's order.", "Spin–orbit coupling is left out, which can move the gradients at and beside Au. In our tests it moved some heavy elements' by next to nothing, and Bi's in Bi₂Se₃ by over half."], "caution": "Some of these results are doubtful; see the notes after them.", "values": {"sites": {"Y1": {"Vzz_1e21_V_per_m2": -1.91, "asymmetry": 0.97}, "Y2": {"Vzz_1e21_V_per_m2": -2.27, "asymmetry": 0.38}, "Au": {"Vzz_1e21_V_per_m2": 5.02, "asymmetry": 0.13, "Vzz_axis": "along b", "isotope": "197Au", "quadrupole_coupling_size_MHz": 66.4, "highest_NQR_line_MHz": 33.3}, "Si1": {"Vzz_1e21_V_per_m2": 1.46, "asymmetry": 0.48}, "Si2": {"Vzz_1e21_V_per_m2": 1.45, "asymmetry": 0.21}}}, "structure": {"cell": {"a": 8.143, "b": 8.267, "c": 14.129}, "sites": [["Y", "8f", 0.25, 0.25, 0.25], ["Y", "8h", 0, 0.2433, 0], ["Au", "8i", 0, 0, 0.3331], ["Si", "8i", 0, 0, 0.1639], ["Si", "16n", 0.247, 0, 0.082]], "relaxed_in": "r²SCAN", "starting_structure": "a calculated one from the Open Quantum Materials Database"}, "ground_state": {"method": "r²SCAN", "program": "dft", "energy_above_hull_meV_per_atom": 0, "magnetic_order": "none"}, "notes_on_the_results": {"notes": ["By Löwdin's projections in the DFT code, Au's d orbitals hold 9.51 electrons, and dxy + dx²−y² − (dxz + dyz)/2 − dz² is −0.10, with z along the axis of Vzz. These counts move charge from anions to cations, so they compare only between sites with like neighbours, and to about 0.03 electron. A positive imbalance makes Vzz more positive, but uneven p orbitals, which aren't counted, often outweigh it.", "The gradient at Au is less sure than the known error says. Those of linear gold(I) were 11 to 38% too small, and those of square-planar gold(III) up to 1.9 mm/s off, most of all where the measured one is near zero.", "At Y1, Y2, Si1 and Si2, a coarser mesh of k-points may change the gradient by up to a quarter, or by 0.04 × 10²¹ V/m² where it is small.", "Where the asymmetry is near 1, Vzz's sign and axis say little."]}, "run_times": {"this_property": ["r²SCAN single point with electric field gradients (12 atoms, 864 k-points): 46 s on 4 vCPUs (Intel Xeon).", "r²SCAN single point with electric field gradients on a coarser k-mesh as a check (12 atoms, 360 k-points): 37 s on 4 vCPUs (Intel Xeon).", "r²SCAN single point (12 atoms, 360 k-points): 26 s on 4 vCPUs (AMD EPYC).", "Together these used 7.3 vCPU-minutes."]}}